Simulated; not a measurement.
{"formula": "KN3", "space_group": "I4/mcm", "property": "relaxed structure and ground state", "method": {"name": "PBE0", "program": "dft", "in_general": "The crystal is relaxed with density functional theory in a plane-wave PAW code, using PBE0, a hybrid functional with a quarter of exact exchange, with spin. DFT starts from a learned potential's guess (PET-MAD or PET-OMat) where that lies near the starting structure, and from the starting structure too where the guess goes far. A few collinear magnetic orders are tried wherever a moment survives, and the relaxation keeps the starting symmetry unless such an order lowers it. All this is at 0 K, for perfectly ordered crystals, without zero-point energy, spin–orbit coupling, a Hubbard U or long-range dispersion forces. Here r²SCAN relaxes each crystal first and searches its magnetic orders. PBE0 then relaxes it again on a coarser k-mesh, and its energy is corrected to the usual mesh by the change that r²SCAN shows between the two. In HSE06, where we tested it, that leaves an error of about 2 meV per atom in an insulator, and up to 20 in a metal. Where both functionals give a crystal no moments and a gap of over 0.15 eV, and r²SCAN shows that the coarser mesh displaces its structure, that is corrected in the same way."}, "structure": {"cell": {"a": 6.156, "c": 7.172}, "sites": [["K", "4a", 0, 0, 0.25], ["N", "4d", 0, 0.5, 0], ["N", "8h", 0.1342, 0.6342, 0]], "relaxed_in": "PBE0", "starting_structure": "a measured one from the Crystallography Open Database", "before_relaxation": {"space_group": "I4/mcm", "cell": {"a": 6.094, "c": 7.056}, "sites": [["K", "4a", 0, 0, 0.25], ["N", "4d", 0, 0.5, 0], ["N", "8h", 0.133, 0.633, 0]]}}, "values": {"volume_Å3_per_atom": 16.98, "density_g_per_cm3": 1.98, "formation_energy_eV_per_atom": -0.057, "band_gap_eV": 6.28, "least_direct_gap_eV": 6.28, "magnetic_order": "none"}, "measured": ["Measured at an unlisted temperature: a = 6.094 Å and c = 7.056 Å (Frevel, Journal of the American Chemical Society, 1936; COD 1010391). Cells that old were often given in kX units, and so may be 0.2% too short. The relaxed volume is 3.7% larger. In the measured cell, the relaxed fractional coordinates put every atom within 0.01 Å of its measured place."], "notes_on_the_results": {"notes": ["Relaxed KN₃: space group I4/mcm, 8 atoms in the primitive cell, 16.98 Å³ per atom, 1.98 g/cm³", "Neighbours: K has 8 N at 2.99 Å [KN₈ square antiprism; 8 more N at 3.56 Å]. N1 has 2 N at 1.17 Å (180° apart). N2 has 1 N at 1.17 Å and 4 K at 2.99 Å. The shortest K–K distance is 3.59 Å.", "Formation energy: −0.057 eV per atom, from bcc K (space group Im-3m) and N₂ molecules.", "Magnetism: no moments.", "r²SCAN had relaxed the crystal to 16.32 Å³ per atom.", "Band gap (PBE0): 6.28 eV, direct, at the zone-boundary point k = (0, 0, 1). On this structure r²SCAN's gap is 4.69 eV, and direct. Here k is in the reciprocal axes of the conventional cell."]}, "run_times": {"this_calculation": ["r²SCAN single point, 4 runs (8 atoms): from 2 s (3×3×3 k-mesh) to 5 s (7×7×7 k-mesh) on 4 vCPUs, summing to 15 s.", "r²SCAN relaxation (8 atoms, 4×4×4 k-mesh, 4 steps): 9 s on 4 vCPUs (AMD EPYC).", "PBE0 relaxation (8 atoms, 3×3×3 k-mesh, 4 steps): 11 s on 16 vCPUs (AMD EPYC).", "r²SCAN single point with band energies, 2 runs (8 atoms, 4×4×4 k-mesh): 2 s (bands at 13 k-points) and 4 s (bands at 57 k-points) on 4 vCPUs (AMD EPYC).", "PBE0 single point with band energies (8 atoms, 45 k-points, bands at 4 k-points): 19 s on 16 vCPUs (AMD EPYC).", "Together these used 10 vCPU-minutes."]}}